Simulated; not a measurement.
{"formula": "Ba5Sn2P6", "space_group": "Pbam", "property": "spin–orbit splittings at the band edges", "method": {"name": "r²SCAN with spin–orbit coupling", "program": "dft", "known_error": "In our tests on 11 semiconductors with no atom heavier than tellurium, r²SCAN's split-off energies were typically 5% under the measured ones (in Carrier and Wei, arXiv:cond-mat/0403409), while its gaps are usually too narrow, and its spin splittings have had only one test against measurement (Sakano et al., arXiv:1205.3005)."}, "notes": ["The bands, and so the gap, were made self-consistent with spin–orbit coupling, with no atom moved.", "The crystal has an inversion, which with time reversal keeps every level twofold, so no band's spins are split."], "caution": "The crystal's structure or ground state is in some doubt; see the notes after the results.", "structure": {"cell": {"a": 12.812, "b": 14.532, "c": 4.243}, "sites": [["Ba", "2a", 0, 0, 0], ["Ba", "4g", 0.1182, 0.2385, 0], ["Ba", "4g", 0.1241, 0.5707, 0], ["Sn", "4h", 0.2188, 0.8991, 0.5], ["P", "4g", 0.1426, 0.8128, 0], ["P", "4h", 0.085, 0.3971, 0.5], ["P", "4h", 0.1753, 0.0695, 0.5]], "relaxed_in": "r²SCAN+rVV10", "starting_structure": "a guess, made by putting other elements into another crystal's structure, and relaxing or resizing it with learned potentials"}, "values": {"r²SCAN_gap_without_the_coupling_eV": 0.46, "r²SCAN_gap_with_the_coupling_eV": 0.46, "valence_top_at": "Γ", "conduction_bottom_at": "Γ", "valence_spin_splitting_meV": 0, "valence_spin_splitting_coefficient_α_eV_Å": 0, "conduction_spin_splitting_meV": 0, "conduction_spin_splitting_coefficient_α_eV_Å": 0}, "ground_state": {"method": "r²SCAN+rVV10", "program": "dft", "energy_above_hull_meV_per_atom": 8, "magnetic_order": "none"}, "notes_on_the_results": {"notes": ["Without the coupling, neither edge is a threefold level that lies clear of the other bands, so no split-off energy is given.", "The remaining notes are on the crystal's structure and ground state.", "In r²SCAN+rVV10, a gap as narrow as this crystal's is often half the real one, or less."]}, "run_times": {"this_property": ["r²SCAN single point (26 atoms, 12 k-points): 16 s on 4 vCPUs (AMD EPYC).", "r²SCAN single point (26 atoms, 48 k-points): 17 s on 16 vCPUs (AMD EPYC).", "r²SCAN single point with band energies, 2 runs (26 atoms, 32 k-points): 11 s (bands at 4 k-points) and 29 s (bands at 70 k-points) on 16 vCPUs (AMD EPYC).", "r²SCAN+SOC single point with band energies (26 atoms, 24 k-points, with a search for the band edges over many further k-points): 50 s on 16 vCPUs (AMD EPYC).", "Together these used 30 vCPU-minutes."]}}